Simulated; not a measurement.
{"formula": "SrZnSn", "space_group": "P6_3/mmc", "property": "Seebeck coefficient against doping and temperature", "of": {"carriers": "holes"}, "method": {"name": "Boltzmann equation at a constant relaxation time, on HSE06's bands with spin–orbit coupling, as our own script fitted them to its levels and r²SCAN's", "program": "The DFT code and BoltzTraP2 26.3.1", "known_error": "In our tests on five undoped semimetals at 300 K, it had the wrong sign in two, and missed the measured coefficients by 8 to 79 μV/K, while it gave another, Fe₂VAl, a false gap of about 1 eV. In later tests with the DFT code on ScAs and WSi₂, whose bands overlap by over 1 eV, it had the right signs, and missed their small coefficients by up to 7 μV/K. Our only test on a doped crystal whose bands overlap by over 0.1 eV in r²SCAN was Cu₃SbSe₄, which is really a semiconductor, and there it missed measured coefficients by up to 370 μV/K. Our checks add no k-points between the lines that a note describes, so a value can occasionally be off by several times what they show, above all where many bands cross near an edge, as in a supercell."}, "notes": ["Each mass is that of one parabolic band with as many holes and the same conductivity or Seebeck coefficient. Those are of the holes alone, and count the undoped crystal's own among them.", "The values without an axis are for grains of all orientations side by side.", "While one sign of carrier conducts, the coefficient depends on how the relaxation time changes with energy, and not on its length. The second set of values has scattering in proportion to the density of states, which in doped crystals missed measurements by more, nearly always falling short, and sometimes had the wrong sign. Among undoped semimetals it had the measured sign in CoSi, NbP, NbAs, TaAs and ScAs, but on r²SCAN's bands not in Fe₂VAl.", "Doping only moves the Fermi level in the static crystal's bands, which is crude at 10²¹ per cm³. Phonon drag and polarons are left out, and whether the crystal can be so doped or so heated isn't calculated."], "caution": "Some of these results are doubtful; see the notes after them.", "structure": {"cell": {"a": 4.605, "c": 9.216}, "sites": [["Sr", "2a", 0, 0, 0], ["Zn", "2c", "1/3", "2/3", 0.25], ["Sn", "2d", "1/3", "2/3", 0.75]], "relaxed_in": "r²SCAN", "starting_structure": "a calculated one from the Materials Project"}, "values": {"net_doping_per_cm3": [1e+18, 1e+19, 1e+20, 1e+21], "seebeck_coefficient_microvolt_per_K": {"300 K": [-28, -25, 13, null], "600 K": [-26, -22, 13, null], "900 K": [-19, -17, 11, null]}, "seebeck_coefficient_with_scattering_by_density_of_states_microvolt_per_K": {"300 K": [100, 97, 43, null], "600 K": [70, 68, 46, null], "900 K": [59, 58, 47, null]}, "seebeck_coefficient_by_axis_microvolt_per_K": {"a": {"300 K": [-14, -11, 19, null], "600 K": [-10, -7, 23, null], "900 K": [-2, 1, 25, null]}, "c": {"300 K": [-93, -91, -27, null], "600 K": [-109, -106, -56, null], "900 K": [-117, -114, -80, null]}}, "conductivity_over_relaxation_time_1e18_per_ohm_m_s": {"300 K": [16, 16, 16, null], "600 K": [21, 20, 21, null], "900 K": [27, 27, 27, null]}, "conductivity_over_relaxation_time_by_axis_1e18_per_ohm_m_s": {"a": {"300 K": [20, 20, 21, null], "600 K": [26, 26, 27, null], "900 K": [34, 34, 36, null]}, "c": {"300 K": [8.2, 7.9, 5.8, null], "600 K": [9.9, 9.7, 8.2, null], "900 K": [12, 12, 11, null]}}, "undoped_seebeck_coefficient_microvolt_per_K": {"300 K": -28, "600 K": -26, "900 K": -20}, "undoped_seebeck_coefficient_with_scattering_by_density_of_states_microvolt_per_K": {"300 K": 101, "600 K": 70, "900 K": 59}, "undoped_seebeck_coefficient_by_axis_microvolt_per_K": {"a": {"300 K": -14, "600 K": -10, "900 K": -2}, "c": {"300 K": -93, "600 K": -109, "900 K": -117}}, "undoped_conductivity_over_relaxation_time_1e18_per_ohm_m_s": {"300 K": 16, "600 K": 21, "900 K": 27}, "undoped_conductivity_over_relaxation_time_by_axis_1e18_per_ohm_m_s": {"a": {"300 K": 20, "600 K": 26, "900 K": 34}, "c": {"300 K": 8.3, "600 K": 9.9, "900 K": 12}}, "undoped_carriers_of_each_sign_per_cm3": {"300 K": 8.9e+19, "600 K": 1.2e+20, "900 K": 1.7e+20}, "fermi_level_below_the_valence_band_top_eV": {"300 K": [0.39, 0.4, 0.44, null], "600 K": [0.43, 0.44, 0.48, null], "900 K": [0.48, 0.48, 0.52, null]}, "conductivity_mass_in_electron_masses": {"300 K": [0.21, 0.21, 0.22, null], "600 K": [0.23, 0.23, 0.24, null], "900 K": [0.24, 0.25, 0.25, null]}, "seebeck_mass_in_electron_masses": {"300 K": [0.23, 0.24, 0.26, null], "600 K": [0.27, 0.27, 0.29, null], "900 K": [0.31, 0.31, 0.33, null]}, "highest_power_factor_over_relaxation_time_1e10_W_per_m_K2_s": {"300 K": 2.2, "600 K": 7.4, "900 K": 13}, "doping_at_that_power_factor_per_cm3": {"300 K": 4e+20, "600 K": 4e+20, "900 K": 5e+20}, "seebeck_coefficient_at_that_power_factor_microvolt_per_K": {"300 K": 24, "600 K": 44, "900 K": 52}, "overlap_of_these_bands_eV": 0.4}, "ground_state": {"method": "r²SCAN", "program": "dft", "energy_above_hull_meV_per_atom": 0, "magnetic_order": "none"}, "notes_on_the_results": {"notes": ["The bands are r²SCAN's, corrected by a fit to HSE06's own levels at 53 k-points. Near the edges the fit misses a point that is left out of it by about 6 meV, on average.", "The bands have an overlap of 0.40 eV, against an overlap of 0.52 eV in r²SCAN with spin–orbit coupling. A narrow gap or an overlap can change much with the method, and these results with it.", "Within 0.3 eV of their top, the valence bands have maxima at Γ (one valley).", "The sums count the calculated bands' states within 1.2 eV of the band edges, with BoltzTraP2's limit on the Fermi function's argument (fd._FD_XMAX) set to 60. For the second set, our script finds the mean squared velocity at each energy in bins of 0.005 meV, on up to eight randomly shifted k-meshes.", "BoltzTraP2 interpolated the bands from 2,683 k-points that symmetry leaves distinct, and misses further points near the edges by about 2 meV. The crystal's lattice planes lie up to 9.2 Å apart, so each k-point near a band edge was put on a line of 16 across the zone, at right angles to those planes. As a check, the sums were repeated with lines of half as many, and with a Fourier series that is smoother from one line to the next, and on a coarser mesh of the interpolated bands, each time with other random shifts. That changes the given tables of Seebeck coefficients and conductivities by 2% or less, with a coefficient's size taken as at least 86 μV/K and at most 500.", "If the real crystal has a gap, even HSE06 may leave it too narrow or closed, since the structure was relaxed without one, which can move the bonds that set it.", "The undoped crystal's own electrons and holes change the coefficient by 10 μV/K or more up to 10²⁰ per cm³ at 300 K, up to 10²⁰ at 600 K and up to 10²⁰ at 900 K, and the second set's often at heavier doping and lower temperature too. Those values, of which some even have their sign reversed, hang on the overlap, and on giving electrons and holes the same relaxation time.", "The undoped values hang on the overlap, and the coefficient above all on the assumption that electrons and holes have the same relaxation time. At 300, 600 and 900 K the two sets disagree even in its sign, so the bands alone don't settle it.", "A null Seebeck coefficient at one doping is where the Fermi level would lie over 0.5 eV beyond the overlap, which wasn't calculated.", "The highest power factor is sought among the dopings of 10¹⁷ to 10²¹ per cm³ that give the coefficient the carriers' own sign, and leave the Fermi level within 0.5 eV of the overlap. At 300, 600 and 900 K its coefficient is under 100 μV/K in size, so the carriers' own conduction of heat would leave a poor thermoelectric.", "The remaining notes are on the crystal's structure and ground state.", "Learned potentials relaxed some other structures of this formula and put them higher, and DFT didn't calculate them, so one may still be lower."]}, "run_times": {"this_property": ["r²SCAN+SOC single point with band energies, 22 runs (6 atoms, 405 k-points): from 10 s (bands at 4 k-points) to 68 s (bands at 172 k-points) on 16 vCPUs, summing to 15 min.", "Gaussian-process model of a hybrid's correction to the bands, 3 runs: 1 to 2 s each on 4 vCPUs (Intel Xeon), summing to 5 s.", "HSE06+SOC single point with band energies, 2 runs (6 atoms, 32 k-points, light settings): 5.9 min (bands at 20 k-points) and 7.5 min (bands at 25 k-points) on 16 vCPUs (AMD EPYC).", "BoltzTraP2, band interpolation and Boltzmann transport, 4 runs (6 atoms, 9 bands): from 73 s to 2.6 min (both of those: 2,683 irreducible k-points) on 4 vCPUs (AMD EPYC), summing to 8.3 min.", "BoltzTraP2, band interpolation and search for valleys (6 atoms, 9 bands, 624 irreducible k-points): 24 s on 4 vCPUs (AMD EPYC).", "Together these used 8.2 vCPU-hours."]}}